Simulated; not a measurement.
{"formula": "Ba3Pb2PaO9", "space_group": "P-3m1", "property": "Bader charges", "method": {"name": "r²SCAN, with Bader's analysis of the density", "program": "our DFT code", "known_error": "In our tests on over 100 crystals, our DFT code's and VASP's mean charges of an element differed by 0.01 e in the median, and by about 0.3 e at most, in perchlorates, where our DFT code's match a calculation with all the electrons."}, "notes": ["A Bader charge is not an oxidation state: in a salt it's usually smaller, and in an alloy it also counts how the atoms share the space.", "Our own script averages the atoms' charges, and gives any maximum of the density on a bond between two like atoms of a non-metal or metalloid to those atoms.", "Electrons between the atoms, as in an electride, count as an atom's unless the density has a maximum there.", "The values leave out spin–orbit coupling.", "The remaining notes are on the crystal's structure and ground state.", "Few compounds of Pa have been made, so a missing competing phase is likelier than usual."], "structure": {"cell": {"a": 6.199, "c": 7.615}, "sites": [["Ba", "1a", 0, 0, 0], ["Ba", "2d", "1/3", "2/3", 0.3109], ["Pb", "2d", "1/3", "2/3", 0.8338], ["Pa", "1b", 0, 0, 0.5], ["O", "3e", 0.5, 0, 0], ["O", "6i", 0.1644, 0.8356, 0.6621]], "relaxed_in": "r²SCAN", "starting_structure": "a calculated one from the Alexandria database"}, "values": {"mean_charges_e": {"Ba": 1.61, "Pb": 1.91, "Pa": 2.88, "O": -1.28}, "mean_basin_volumes_Å3": {"Ba": 24.9, "Pb": 14.4, "Pa": 15.1, "O": 15.0}}, "ground_state": {"method": "r²SCAN", "program": "our DFT code", "energy_above_hull_meV_per_atom": 37, "magnetic_order": "none"}, "notes_on_the_results": {"notes": ["The remaining notes are on the crystal's structure and ground state.", "The ground state's Fermi level lies about 1.3 eV above a gap of about 1.0 eV, with 1 electron between them for every 15 atoms."]}, "run_times": {"this_property": ["Our DFT code, r²SCAN single point with Bader charges (15 atoms, 448 k-points): 17 s on 16 vCPUs (Intel Xeon)."]}}